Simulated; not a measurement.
{"formula": "PbHgNpCl6", "space_group": "P-31c", "property": "refractive index and optical absorption", "method": {"name": "r²SCAN+rVV10 by independent particles, moved to HSE06's gap, without excitons, local fields, phonons or spin–orbit coupling", "program": "dft", "known_error": "We have no test on magnets, and in our tests on 54 other crystals with direct gaps over 1.2 eV, it missed the refractive index measured below the gap by 3% on average."}, "notes": ["Spin–orbit coupling, which is left out, splits a partly filled f shell, and may change the gap and this spectrum markedly.", "The onsets share the error of HSE06's gap. We have no test on such magnets, and in our tests on four magnetic dioxides of actinides HSE06 missed the measured gap by 0.3 eV on average.", "The remaining notes are on the crystal's structure and ground state.", "A partly filled 5f shell has several states in r²SCAN, and a calculation can end in one that is up to 0.1 eV per atom above the lowest, with another gap and another ranking of the magnetic orders.", "The ground state's moments on neptunium are the spins alone, without the orbital moments that spin–orbit coupling brings. The real moments on neptunium, and their order, may be quite different, or they may vanish.", "r²SCAN puts the filled 5f levels of neptunium too high and the empty ones too low, so the real gap may be much wider than r²SCAN's, as it was by 1.5 to 2 eV in our tests of three dioxides.", "r²SCAN+rVV10 can choose the wrong magnetic order, or give one to a crystal that really has none."], "caution": "Some of these results are doubtful; see the notes after them.", "structure": {"cell": {"a": 7.386, "c": 13.378}, "sites": [["Pb", "2c", "1/3", "2/3", 0.25], ["Hg", "2b", 0, 0, 0], ["Np", "2d", "2/3", "1/3", 0.25], ["Cl", "12i", 0.0274, 0.3972, 0.6365]], "relaxed_in": "r²SCAN+rVV10", "starting_structure": "a calculated one from the Alexandria database"}, "values": {"refractive_index_at_long_wavelengths": 2.0, "electronic_permittivity": 3.98, "refractive_index_at_589_nm": 1.86, "refractive_index_at_589_nm_by_polarisation": {"across c": 1.88, "along c": 1.81}, "birefringence_at_long_wavelengths": 0.037, "birefringence_at_589_nm": 0.072, "abbe_number": null, "onset_of_direct_absorption_at_1_per_μm_eV": 1.45, "onset_above_band_gap_eV": 0.05, "onset_of_direct_absorption_at_10_per_μm_eV": 1.51, "direct_absorption_at_589_nm_per_μm": 1.8, "efficiency_of_an_ideal_solar_cell_0.5_μm_thick_by_direct_absorption_percent": 17.5}, "ground_state": {"method": "r²SCAN+rVV10", "program": "dft", "energy_above_hull_meV_per_atom": 178, "magnetic_order": "ferromagnetic", "kind_of_order_is_decided_in_this_method": false}, "notes_on_the_results": {"notes": ["Every transition is moved up by 0.70 eV, which makes the least direct gap 1.44 eV, as in HSE06. The band gap in HSE06 is 1.41 eV, and without a phonon or the flip of a spin nothing is absorbed between the two.", "The transition across r²SCAN+rVV10's least direct gap, at Γ, is weak: its Kane energy 2|p|²/m is 0.05 eV, as a mean over polarisations (0.07 across c and 0.00 along c). That is summed over the 4 transitions within about 0.03 eV of the lowest. The first transition at that point whose mean Kane energy is 1 eV or more lies 2.74 eV higher. But absorption is strong just above that gap, so the transition across the least direct gap doesn't describe the edge.", "The polarisations' onsets lie close together: their spread, from where one reaches 1 per μm to where all do, is 0.02 eV.", "Up to 8 eV, the mean ε₂, smoothed by 0.1 eV, has 5 peaks, of which the lowest in energy and the most prominent are 3.2 at 1.6 eV, 0.84 at 2.6 eV, 3.1 at 5.2 eV and 5.4 at 6.4 eV.", "Light of 589 nm lies above the direct gap, so the index there is the real part of a complex one, which we haven't tested and which can change fast with the wavelength. The mean index rises by 0.4995 from 656 to 486 nm, for an Abbe number of 1.7, which doesn't count, since the crystal absorbs at or near those wavelengths.", "Sunlight (AM1.5G) offers 32.6 mA/cm² above the band gap of 1.41 eV, of which a film 500 nm thick on a mirror, with no reflection at its front, absorbs 17.4. With only the radiative loss of a perfect absorber with that gap, a film's efficiency would be 17.5%.", "In a magnet one shift for all transitions is crude, and those within an ion's own shell, which colour many such crystals, are missing. With Pb and Np, spin–orbit coupling could lower the edge by anything from almost nothing to about 1.2 eV, and no value from this spectrum is corrected for that. If p, d or f levels of Pb, Hg and Np form a band edge, spin–orbit coupling mixes them, which can brighten a weak or forbidden transition, though not one that parity forbids. r²SCAN+rVV10 misplaces the f levels of Np, so the transitions from or to them are unreliable.", "The remaining notes are on the crystal's structure and ground state.", "The crystal's relaxation moved far from the starting structure.", "The crystal's strongest bonds, judged by their lengths, formed layers before its relaxation, and now form a three-dimensional network.", "The magnetic order is undecided, since the lowest states are too close to rank with confidence. The spins lie 7.4 Å or more apart and hardly couple, so they would be paramagnetic at all but the lowest temperatures."]}, "run_times": {"this_property": ["HSE06 single point with band energies (18 atoms, 18 k-points, bands at 4 k-points, spin-polarised): 5.6 min on 16 vCPUs (AMD EPYC).", "HSE06 single point with band energies (18 atoms, 18 k-points, bands at 4 k-points, spin-polarised): 3.4 min on 32 vCPUs (Intel Xeon).", "PBEsol+U single point, 2 runs (18 atoms, 2×2×2 k-mesh, spin-polarised): 32 s to 7.0 min each on 4 vCPUs (Intel Xeon).", "PBEsol+U search for the lowest filling of the orbitals (18 atoms, 2×2×2 k-mesh, spin-polarised, light settings): 16 min on 4 vCPUs (Intel Xeon).", "r²SCAN+rVV10 single point with independent-particle optics, 2 runs (18 atoms, 75 k-points, spin-polarised): 72 s (1 k-point for the optics, 55 empty bands) and 17 min (132 empty bands, k·p interpolation between the k-points) on 16 vCPUs (Intel Xeon).", "Together these used 9.6 vCPU-hours."]}}